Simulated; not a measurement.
{"formula": "CaY3Ru", "space_group": "C2/m", "property": "electric field gradients and quadrupole couplings", "method": {"name": "r²SCAN", "program": "dft", "known_error": "In our tests on 74 crystals, none a known magnet or with a U, 83 quadrupole couplings lay typically 10% from the measured ones, but small ones can be far off, and in four salts with nearly degenerate d orbitals Fe's Mössbauer splittings were mostly 1.6 to 3 times too large."}, "notes": ["The gradients are for atoms at rest. Vzz is the tensor's principal value of largest size. A coupling is the size of eQVzz/h, for the isotope's tabulated quadrupole moment Q (Stone, IAEA, INDC(NDS)-0833, 2021). A site's number counts its element's sites in the structure's order.", "The gradients are those of the magnetic state, whose order, uneven filling of the orbitals or slight distortion can give a site a gradient or an asymmetry that the structure's symmetry forbids. Where it makes a site's atoms differ, the largest is given. An NQR line leaves out the hyperfine field of that order, which would split it."], "caution": "Some of these results are doubtful; see the notes after them.", "values": {"sites": {"Ca": {"Vzz_1e21_V_per_m2": 1.83, "asymmetry": 0.19, "Vzz_axis": "towards a neighbouring Ca", "isotope": "43Ca", "quadrupole_coupling_size_MHz": 1.8, "highest_NQR_line_MHz": 0.385}, "Y1": {"Vzz_1e21_V_per_m2": 4.0, "asymmetry": 0.11}, "Y2": {"Vzz_1e21_V_per_m2": 2.39, "asymmetry": 0.63}, "Y3": {"Vzz_1e21_V_per_m2": 6.87, "asymmetry": 0.22}, "Ru": {"Vzz_1e21_V_per_m2": 6.28, "asymmetry": 0.86, "isotope": "101Ru", "quadrupole_coupling_size_MHz": 69.9, "highest_NQR_line_MHz": 18.9}}}, "structure": {"cell": {"a": 18.846, "b": 3.895, "c": 8.359, "beta": 98.21}, "sites": [["Ca", "4i", 0.0118, 0, 0.2087], ["Y", "4i", 0.2108, 0, 0.3361], ["Y", "4i", 0.3322, 0, 0.0308], ["Y", "4i", 0.4005, 0, 0.4348], ["Ru", "4i", 0.1932, 0, 0.7263]], "relaxed_in": "r²SCAN", "starting_structure": "a calculated one from the Alexandria database"}, "ground_state": {"method": "r²SCAN", "program": "dft", "energy_above_hull_meV_per_atom": 78, "magnetic_order": "ferromagnetic", "kind_of_order_is_decided_in_this_method": false}, "notes_on_the_results": {"notes": ["At Y1, Y2, Y3 and Ru, a coarser mesh of k-points may change the gradient by up to a quarter, or by 0.04 × 10²¹ V/m² where it is small.", "Where the asymmetry is near 1, Vzz's sign and axis say little.", "The remaining notes are on the crystal's structure and ground state.", "DFT often gives a metal weak moments that the real one lacks, so this one's may not be real."]}, "run_times": {"this_property": ["r²SCAN single point with electric field gradients, 2 runs (10 atoms, spin-polarised): 4.0 min (756 k-points) and 4.9 min (1,440 k-points) on 16 vCPUs (Intel Xeon)."]}}